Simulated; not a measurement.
{"material": "amorphous Ga₀.₆Si₀.₄O₁.₇ on GaN", "family": "amorphous insulators on GaN and silicon carbide", "design": {"channel": "GaN", "host": "Ga", "guest": "Si", "share": 0.4, "nitrogen": 0}, "what": "one cell of amorphous Ga₀.₆Si₀.₄O₁.₇", "formula": "Ga26O73Si17", "method": "Quenched from the melt with the learned potential PET-MAD, which also gave the vibrations, and relaxed with its cell in r²SCAN (our DFT code). The gap with vibrations is from one snapshot, so its difference from the gap at rest is noisy. A gap is at Γ. It passes over one filled level for every 20 anions, and up to as many empty ones that are spread over fewer than ten atoms. The optical permittivity is from r²SCAN in VASP.", "check_against_measurements": {"summary": "Barriers for holes were compared with 18 photoemission values from three groups, mostly of simple oxides on GaN. A change of insulator within one group's values was 0.63 eV off, against 1.03 eV for predicting no change, but among the metal oxides alone it was hardly better than predicting no change. Barriers for electrons failed the same check (1.6 eV off, no better than no change), and oxynitrides, the interface's own dipole and the other properties are unchecked.", "properties": {"barrier for holes": {"bar": "missed, with an error in a change of 0.63 eV, where 0.5 was allowed and predicting no change gives 1.03", "least_change_taken_as_resolved": "0.65 eV"}}, "failed": {"barrier for electrons": "an error in a change of 1.63 eV, against a bar of 0.50 and 1.60 for predicting no change"}}, "known_limit": "Against 12 measured cases on GaN and SiC, ten of this method's conduction edges were within about 0.8 eV, as often high as low. MgO's was about 3 eV too low, and that of an oxide of Al and Ti 1.5 eV too high. So a change in the barrier for electrons between insulators was no better than predicting none.", "caveats": ["By our own rule, a cell is partly crystallised if its cations' strongest Bragg peak is over half a perfect crystal's. Glassy ones have 0.15 to 0.4 of it, and some lie between.", "The hybrid's gaps of these glasses can miss those of real films by about 2 eV either way. Silica's is 9.9 eV against a measured 8.9 (Afanas'ev and Stesmans, 2000), and MgO's barriers on GaN are 2.3 eV for holes and 0.1 for electrons, against a measured 1.2 and 2.8 (Supardan and colleagues, 2019)."], "quench_ps": 14.4, "partly_crystallised": false, "density_g_cm3": 3.44, "optical_permittivity_zz": 2.571, "gap_ev": {"r2scan": 3.498, "hse06": 4.682, "dielectric_dependent_pbe0": 6.884, "dielectric_dependent_pbe0_with_vibrations": 6.328}, "cations": {"Ga": {"anions_around": 4.308, "median_bond_angstrom": 1.88}, "Si": {"anions_around": 4.0, "median_bond_angstrom": 1.622}}, "largest_force_left_ev_angstrom": 0.055, "structure_from_learned_potential": {"lattice_angstrom": [[11.927, 0.0, 0.0], [0.0, 11.927, 0.0], [0.0, 0.0, 11.927]], "sites_fractional": [["O", 0.7181, 0.6959, 0.8274], ["Si", 0.9543, 0.4482, 0.3163], ["O", 0.9916, 0.1609, 0.4918], ["Ga", 0.8143, 0.1717, 0.1715], ["Ga", 0.0931, 0.4936, 0.0781], ["O", 0.1067, 0.2124, 0.8825], ["O", 0.8207, 0.482, 0.2848], ["Ga", 0.4637, 0.0483, 0.2998], ["Ga", 0.0515, 0.6382, 0.4826], ["O", 0.138, 0.98, 0.8269], ["O", 0.7132, 0.3645, 0.4892], ["O", 0.9827, 0.9499, 0.4152], ["O", 0.1728, 0.7453, 0.4346], ["O", 0.4353, 0.6787, 0.0717], ["Si", 0.3976, 0.0906, 0.9554], ["O", 0.8868, 0.8842, 0.0414], ["O", 0.943, 0.116, 0.2573], ["Ga", 0.5569, 0.2469, 0.1621], ["O", 0.9274, 0.8841, 0.8213], ["O", 0.1357, 0.1858, 0.3312], ["O", 0.1752, 0.9754, 0.2901], ["Si", 0.4027, 0.507, 0.5221], ["O", 0.5978, 0.7846, 0.4997], ["Ga", 0.339, 0.3406, 0.0072], ["O", 0.5385, 0.8063, 0.8887], ["O", 0.9053, 0.6008, 0.769], ["Ga", 0.6306, 0.4406, 0.5861], ["Ga", 0.0408, 0.6488, 0.7373], ["O", 0.1804, 0.0405, 0.4956], ["Si", 0.7803, 0.6233, 0.7293], ["O", 0.8467, 0.71, 0.1527], ["Ga", 0.9989, 0.1481, 0.9766], ["Si", 0.4506, 0.4229, 0.3025], ["O", 0.0835, 0.7928, 0.7127], ["O", 0.3411, 0.4785, 0.6438], ["Ga", 0.6108, 0.0028, 0.0651], ["O", 0.0052, 0.4125, 0.944], ["O", 0.9007, 0.2534, 0.0557], ["O", 0.6522, 0.8602, 0.6982], ["O", 0.7642, 0.6891, 0.6119], ["Si", 0.0795, 0.0933, 0.5735], ["O", 0.9433, 0.3135, 0.3401], ["Si", 0.0021, 0.1942, 0.3606], ["O", 0.4222, 0.4657, 0.0473], ["Ga", 0.1712, 0.685, 0.9575], ["O", 0.5286, 0.546, 0.5496], ["Ga", 0.2662, 0.6099, 0.7066], ["Ga", 0.5648, 0.7207, 0.1529], ["O", 0.3186, 0.0013, 0.0225], ["O", 0.9525, 0.7448, 0.4271], ["O", 0.0269, 0.8472, 0.2151], ["O", 0.535, 0.0935, 0.1767], ["Si", 0.3628, 0.5689, 0.1172], ["Ga", 0.0481, 0.0014, 0.1938], ["O", 0.802, 0.3346, 0.8667], ["O", 0.5258, 0.0452, 0.9495], ["O", 0.6429, 0.5912, 0.1129], ["O", 0.1913, 0.3742, 0.0437], ["O", 0.0341, 0.6267, 0.0242], ["Ga", 0.9841, 0.761, 0.0882], ["Si", 0.2152, 0.0807, 0.3709], ["O", 0.1445, 0.1753, 0.6589], ["O", 0.113, 0.5909, 0.6138], ["O", 0.1025, 0.8205, 0.9999], ["O", 0.302, 0.7376, 0.6294], ["O", 0.7531, 0.0394, 0.1205], ["Si", 0.2996, 0.7305, 0.4957], ["O", 0.3444, 0.1089, 0.3579], ["O", 0.6351, 0.8532, 0.1151], ["Ga", 0.7942, 0.5687, 0.1524], ["Ga", 0.7846, 0.8671, 0.1648], ["Ga", 0.2088, 0.9217, 0.9597], ["O", 0.7246, 0.9137, 0.9001], ["O", 0.3898, 0.5984, 0.8136], ["O", 0.7965, 0.8744, 0.3138], ["O", 0.0852, 0.0555, 0.0604], ["O", 0.3289, 0.6027, 0.4612], ["O", 0.3423, 0.113, 0.8326], ["Ga", 0.1463, 0.3608, 0.8919], ["Si", 0.8563, 0.9443, 0.9198], ["Ga", 0.0886, 0.8521, 0.3616], ["Si", 0.8772, 0.8632, 0.4208], ["O", 0.3839, 0.8182, 0.4371], ["O", 0.8143, 0.4667, 0.0424], ["O", 0.4026, 0.2086, 0.0271], ["Si", 0.7005, 0.8067, 0.5832], ["O", 0.5447, 0.9425, 0.3595], ["O", 0.3774, 0.5275, 0.2445], ["O", 0.5556, 0.3634, 0.7087], ["O", 0.4054, 0.4058, 0.4305], ["O", 0.7063, 0.2502, 0.2499], ["O", 0.6213, 0.3213, 0.0497], ["O", 0.5692, 0.4784, 0.8855], ["Ga", 0.6748, 0.3945, 0.8118], ["Ga", 0.5868, 0.4666, 0.037], ["Ga", 0.4219, 0.7177, 0.9041], ["Si", 0.6563, 0.8186, 0.8275], ["O", 0.7244, 0.5004, 0.704], ["O", 0.8839, 0.0747, 0.9127], ["O", 0.5816, 0.4554, 0.294], ["O", 0.2861, 0.7844, 0.9129], ["O", 0.1591, 0.5936, 0.8274], ["O", 0.0172, 0.9968, 0.6468], ["O", 0.305, 0.3721, 0.8539], ["Ga", 0.7062, 0.3802, 0.341], ["Ga", 0.1995, 0.1242, 0.7889], ["O", 0.0258, 0.4713, 0.2072], ["O", 0.4366, 0.3062, 0.2354], ["Ga", 0.4356, 0.449, 0.781], ["Si", 0.04, 0.9123, 0.7503], ["Si", 0.516, 0.8158, 0.397], ["Si", 0.8756, 0.3694, 0.9746], ["O", 0.2357, 0.5935, 0.0782], ["O", 0.0033, 0.51, 0.4224], ["O", 0.5296, 0.7267, 0.2975], ["O", 0.7978, 0.8837, 0.5291]]}, "structure_after_r2scan": {"lattice_angstrom": [[11.754, -0.042, -0.297], [-0.042, 11.764, 0.236], [-0.297, 0.236, 12.085]], "sites_fractional": [["O", 0.7068, 0.696, 0.8253], ["Si", 0.9639, 0.4493, 0.3114], ["O", 0.9996, 0.1398, 0.4915], ["Ga", 0.8161, 0.1787, 0.1781], ["Ga", 0.0897, 0.4958, 0.0691], ["O", 0.0948, 0.2357, 0.8659], ["O", 0.8256, 0.4823, 0.2888], ["Ga", 0.4753, 0.0513, 0.308], ["Ga", 0.0392, 0.6419, 0.4788], ["O", 0.1409, 0.981, 0.8415], ["O", 0.7139, 0.3633, 0.4973], ["O", 0.9822, 0.933, 0.4238], ["O", 0.1604, 0.7486, 0.4283], ["O", 0.4375, 0.6807, 0.0623], ["Si", 0.4056, 0.096, 0.9673], ["O", 0.8901, 0.8869, 0.0279], ["O", 0.9547, 0.1216, 0.2598], ["Ga", 0.5445, 0.2476, 0.1569], ["O", 0.9255, 0.895, 0.8121], ["O", 0.1488, 0.1956, 0.3468], ["O", 0.1801, 0.9889, 0.2882], ["Si", 0.3896, 0.4996, 0.5172], ["O", 0.595, 0.7637, 0.4965], ["Ga", 0.3378, 0.3444, 0.0027], ["O", 0.5295, 0.814, 0.8711], ["O", 0.8937, 0.5901, 0.7879], ["Ga", 0.6241, 0.4349, 0.5847], ["Ga", 0.0299, 0.6266, 0.7489], ["O", 0.1942, 0.0264, 0.4947], ["Si", 0.7705, 0.6219, 0.7359], ["O", 0.862, 0.711, 0.1537], ["Ga", 0.9939, 0.1683, 0.9686], ["Si", 0.4494, 0.4213, 0.3049], ["O", 0.0917, 0.7668, 0.7871], ["O", 0.3291, 0.4706, 0.6369], ["Ga", 0.618, 0.0074, 0.0754], ["O", 0.9954, 0.42, 0.9503], ["O", 0.8965, 0.2586, 0.0603], ["O", 0.6449, 0.8625, 0.6853], ["O", 0.7706, 0.6949, 0.621], ["Si", 0.0927, 0.0678, 0.5728], ["O", 0.9546, 0.3152, 0.3499], ["Si", 0.0124, 0.1927, 0.3671], ["O", 0.4274, 0.4659, 0.048], ["Ga", 0.1655, 0.6951, 0.9496], ["O", 0.5172, 0.54, 0.5479], ["Ga", 0.2551, 0.5996, 0.6962], ["Ga", 0.5667, 0.7239, 0.1518], ["O", 0.34, 0.9957, 0.0373], ["O", 0.9163, 0.7244, 0.4363], ["O", 0.0168, 0.8676, 0.2108], ["O", 0.5428, 0.0911, 0.1843], ["Si", 0.3654, 0.5686, 0.1104], ["Ga", 0.054, 0.0206, 0.1825], ["O", 0.7957, 0.3343, 0.8718], ["O", 0.5371, 0.0616, 0.9566], ["O", 0.6447, 0.5935, 0.1188], ["O", 0.1905, 0.3782, 0.0322], ["O", 0.0304, 0.6369, 0.0085], ["Ga", 0.9924, 0.7694, 0.0836], ["Si", 0.228, 0.0846, 0.377], ["O", 0.1494, 0.1558, 0.6571], ["O", 0.0954, 0.6016, 0.6186], ["O", 0.1299, 0.8257, 0.0311], ["O", 0.2905, 0.7331, 0.6204], ["O", 0.7657, 0.0421, 0.1231], ["Si", 0.2912, 0.7284, 0.4885], ["O", 0.3592, 0.1105, 0.3684], ["O", 0.6441, 0.8531, 0.1089], ["Ga", 0.8007, 0.5703, 0.1542], ["Ga", 0.8001, 0.8686, 0.1614], ["Ga", 0.2308, 0.9196, 0.9652], ["O", 0.7228, 0.9188, 0.8833], ["O", 0.3824, 0.5961, 0.8036], ["O", 0.7906, 0.8723, 0.308], ["O", 0.0923, 0.0843, 0.0564], ["O", 0.3131, 0.599, 0.4557], ["O", 0.3365, 0.1188, 0.8502], ["Ga", 0.1427, 0.3886, 0.8786], ["Si", 0.8552, 0.9521, 0.9075], ["Ga", 0.0918, 0.8677, 0.3515], ["Si", 0.8681, 0.8541, 0.4201], ["O", 0.379, 0.8141, 0.4299], ["O", 0.7991, 0.4736, 0.0388], ["O", 0.4072, 0.2127, 0.0397], ["Si", 0.697, 0.8063, 0.5787], ["O", 0.5511, 0.9394, 0.3718], ["O", 0.377, 0.5272, 0.2386], ["O", 0.5466, 0.3568, 0.7081], ["O", 0.3943, 0.4015, 0.4264], ["O", 0.7138, 0.2507, 0.26], ["O", 0.6256, 0.3203, 0.0569], ["O", 0.5656, 0.4753, 0.8834], ["Ga", 0.6657, 0.3891, 0.8115], ["Ga", 0.598, 0.4695, 0.0338], ["Ga", 0.4218, 0.7124, 0.8942], ["Si", 0.6496, 0.8233, 0.8159], ["O", 0.7121, 0.5007, 0.7046], ["O", 0.8822, 0.0848, 0.9039], ["O", 0.5815, 0.4571, 0.3075], ["O", 0.2869, 0.7842, 0.9028], ["O", 0.1529, 0.5476, 0.8242], ["O", 0.0492, 0.9551, 0.6432], ["O", 0.3096, 0.3663, 0.8503], ["Ga", 0.7104, 0.3775, 0.3486], ["Ga", 0.1917, 0.135, 0.7994], ["O", 0.0136, 0.4719, 0.1919], ["O", 0.4369, 0.3031, 0.242], ["Ga", 0.4303, 0.4435, 0.7773], ["Si", 0.0521, 0.8991, 0.7675], ["Si", 0.5126, 0.8095, 0.3942], ["Si", 0.8671, 0.3764, 0.9794], ["O", 0.2351, 0.5931, 0.0674], ["O", 0.0329, 0.514, 0.4051], ["O", 0.5175, 0.7334, 0.2879], ["O", 0.7873, 0.8886, 0.5194]]}, "run_times": ["r²SCAN and HSE06 on the channel's crystal in our DFT code (4 atoms): 11 s on 16 vCPUs (Intel Xeon).", "melt, quench and vibrations of the glass with PET-MAD, 6 runs (116 atoms): 2,761 to 3,453 s each on 4 vCPUs (AMD EPYC).", "r²SCAN relaxation of the glass in our DFT code, 6 runs (116 atoms): 217 to 787 s each on 16 vCPUs (AMD EPYC, Intel Xeon).", "levels of the glass in our DFT code, once with HSE06 and twice with dielectric-dependent PBE0, 6 runs (116 atoms): 516 to 884 s each on 16 vCPUs (AMD EPYC, Intel Xeon).", "melt and quench of the insulator on the channel with PET-MAD, 10 runs (304 atoms): 851 to 1,774 s each on 16 vCPUs (AMD EPYC, Intel Xeon).", "r²SCAN relaxation of the stack in our DFT code, 10 runs (394 atoms): 406 to 622 s each on 16 vCPUs (AMD EPYC, Intel Xeon)."]}